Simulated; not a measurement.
{"formula": "Mg3Ag4Al2", "space_group": "C2/m", "property": "electric field gradients and quadrupole couplings", "method": {"name": "r²SCAN", "program": "dft", "known_error": "In our tests on 74 crystals, 83 quadrupole couplings of various elements lay typically 10% from the measured ones, and within 25% four times in five, though small ones can be far off."}, "notes": ["The gradients are for atoms at rest. Vzz is the tensor's principal value of largest size. A coupling is the size of eQVzz/h, for the isotope's tabulated quadrupole moment Q (Stone, IAEA, INDC(NDS)-0833, 2021). A site's number counts its element's sites in the structure's order."], "caution": "Some of these results are doubtful; see the notes after them.", "values": {"sites": {"Mg1": {"Vzz_1e21_V_per_m2": -0.27, "asymmetry": 0.59, "isotope": "25Mg", "quadrupole_coupling_size_MHz": 1.31, "highest_NQR_line_MHz": 0.371}, "Mg2": {"Vzz_1e21_V_per_m2": -0.43, "asymmetry": 0.71, "isotope": "25Mg", "quadrupole_coupling_size_MHz": 2.08, "highest_NQR_line_MHz": 0.578}, "Ag1": {"Vzz_1e21_V_per_m2": 5.17, "asymmetry": 0.19}, "Ag2": {"Vzz_1e21_V_per_m2": 5.62, "asymmetry": 0.14}, "Al": {"Vzz_1e21_V_per_m2": 2.45, "asymmetry": 0.14, "Vzz_axis": "towards a neighbouring Ag", "isotope": "27Al", "quadrupole_coupling_size_MHz": 8.7, "highest_NQR_line_MHz": 2.6}}}, "structure": {"cell": {"a": 10.078, "b": 4.546, "c": 8.486, "beta": 124.12}, "sites": [["Mg", "2a", 0, 0, 0], ["Mg", "4i", 0.3388, 0, 0.3241], ["Ag", "4i", 0.0552, 0, 0.3814], ["Ag", "4i", 0.2951, 0, 0.9475], ["Al", "4i", 0.3726, 0, 0.7029]], "relaxed_in": "r²SCAN", "starting_structure": "a calculated one from the Alexandria database"}, "ground_state": {"method": "r²SCAN", "program": "dft", "energy_above_hull_meV_per_atom": 62, "magnetic_order": "none"}, "notes_on_the_results": {"notes": ["By Löwdin's projections, Al's p orbital along the axis of Vzz holds 0.92 electrons, and the two across it 1.11 each on average. These counts move charge from anions to cations, so they compare only between sites with like neighbours, and to about 0.03 electron. In our tests an imbalance of under 0.2 electron followed the gradient poorly.", "At Mg1, Mg2, Ag1 and Ag2, a coarser mesh of k-points may change the gradient by up to a quarter, or by 0.04 × 10²¹ V/m² where it is small.", "The remaining notes are on the crystal's structure and ground state.", "Another structure of this formula, one from Alexandria in space group C2/m too but with its atoms arranged differently, lies 31 meV per atom below the crystal."]}, "run_times": {"this_property": ["r²SCAN single point with electric field gradients, 2 runs (9 atoms): 14 s (1,372 k-points) and 17 s (2,592 k-points) on 16 vCPUs (AMD EPYC).", "r²SCAN single point (9 atoms, 576 k-points): 14 s on 16 vCPUs (AMD EPYC).", "Together these used 12 vCPU-minutes."]}}